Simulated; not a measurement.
{"fragment": "Al(N(CH3)2)", "formula": "AlC2H6N", "face": "RuAl(100)", "about": "Part of a network of reactions for the thermal atomic layer deposition of RuAl on itself. The slab was cut from the crystal at rev-vdW-DF2's lattice (a = 2.993 Å), and is 8.8 Å thick, with its lowest 57% of atoms held and Al outermost. In rev-vdW-DF2 it had the lowest surface energy of 8 endings of 5 low-index faces that aren't polar, each in its smallest cell, at chemical potentials midway between those of the film's equilibria with its two neighbouring solids. In rev-vdW-DF2's tests of this slab with Cl, CO and an adatom, a finer k-mesh than the energies' moved an energy of adsorption by up to 0.02 eV (0.9%), a wider cell (where the site was the same) by 0.02 eV (0.9%), and more held layers by 0.02 eV (1.2%), where the percentages are of those energies' mean size.", "method": "Plane-wave PAW DFT. rev-vdW-DF2 made the structures and vibrations, from starts that learned potentials proposed, and r²SCAN+rVV10, optB88-vdW and RPBE are single points on those structures. optB88-vdW is close kin to rev-vdW-DF2, so their agreement shows little, and RPBE has no dispersion, so it binds large fragments too weakly. A star marks what is adsorbed. Each fragment is alone in its cell on a clean face, where a film that grows is crowded and rough. Energies are electronic, with no zero-point energy unless they say so. The slab is Al48Ru36, with its lowest 48 atoms held, in a cell of 1.07 nm² by 27.5 Å, with a dipole correction. Its k-mesh is 2×2 shifted for structures and 3×3 for energies, which are extrapolated from a Gaussian smearing of 0.2 eV. Each energy had a search for lower electronic states. rev-vdW-DF2's also tested for a magnet, and the other methods have spin only where it found one. Free molecules and solids were relaxed in rev-vdW-DF2 too, in cells and meshes of their own, and each method has one cutoff for them and the slab. Atoms count as bonded within 1.22 times the sum of their covalent radii plus 0.1 Å, and hollows of different stacking aren't told apart. Wavenumbers are with the slab held still, so by the reduced mass the stretch of a bond to one of its atoms is too low, by up to about half where that atom is much the lighter.", "search": "The learned potential PET-MAD relaxed 112 starts, which were made by docking it at random sites. It then tried 64 changes to the lowest. Another learned potential relaxed 144 more starts. DFT relaxed 3 of the proposed structures.", "known_errors": ["Against 9 binding energies of H, O and small molecules on Ru, Rh and Ir, derived from measurements, the mean absolute error was 0.33 eV (29% of the mean size) in rev-vdW-DF2, 0.49 (43%) in r²SCAN+rVV10, 0.33 (29%) in optB88-vdW and 0.29 (25%) in RPBE. In rev-vdW-DF2, all of them were too strong. RPBE's error is mostly that of NH₃ and two alkanes, which it binds too weakly or not at all. In rev-vdW-DF2, 7 differences between them of over 0.2 eV (0.61 on average) were 25% off, and 100% had the right sign. So rev-vdW-DF2 missed our pass mark (0.2 eV and 25%, with differences under 50% off and 85% right in sign). Trends between faces are barely tested. No measured case had a halogen, a precursor or a large ligand, or was on Mo or a compound.", "In all 26 whole reactions that were checked against tabulated enthalpies (of metal halides, carbonyls and RuO₄), all four methods put the way from the gaseous precursor to the film too far uphill, by a mean 1.6 to 1.9 eV a molecule (47% to 57% of the mean size). Their spread doesn't show this error, and how it's shared among the steps is unknown.", "A random 75 early fragments were searched again, about three times as hard and from another seed. In rev-vdW-DF2 that found a state over 0.1 eV lower (3% of a mean formation energy) in 6 of them, by at most 0.8 eV. The larger ones among them had had about 50 to 65 starts on PET-MAD, where later ones have 112."], "formation_energy_eV": {"reaction": "Al(solid) + 2 CH4(g) + NH3(g) → Al(N(CH3)2)* + 2.5 H2(g)", "rev-vdW-DF2": 1.18, "r²SCAN+rVV10": 1.63, "optB88-vdW": 1.0, "RPBE": 2.25, "range": "1.25 eV, 83% of their mean size (0.63 eV without RPBE)", "signs": "agree"}, "in_rev-vdW-DF2": {"bonded": "Al to 4 Al; N to 1 Al", "bonds_to_the_slab_Å": {"Al1–Al(s)": [2.74, 2.78, 2.82, 2.85], "N6–Al(s)": [2.0]}, "own_bonds_Å": {"Al1–N6": 2.03, "C2–N6": 1.48, "N6–C7": 1.48}, "bader_charge_e": -0.63, "bader_charges_e": {"Al1": 0.34, "C2": 0.29, "N6": -1.51, "C7": 0.29}, "work_function_eV": {"clean": 3.36, "with_it": 3.51}, "largest_move_of_a_slab_atom_Å": 0.2, "poses_and_their_eV_above_it_on_the_structures_mesh": [["Al to 4 Al; N to 1 Al", 0.0], ["Al to 4 Al and 1 Ru", 1.0]], "structure_Å": "Al1 0.00 0.00 1.93; C2 -0.64 -2.70 2.90; H3 -0.45 -3.79 2.88; H4 -0.68 -2.38 3.95; H5 -1.61 -2.51 2.43; N6 0.43 -1.97 2.18; C7 1.70 -2.20 2.89; H8 2.51 -1.64 2.42; H9 1.61 -1.89 3.95; H10 1.96 -3.28 2.88; Al(s) -2.03 -0.48 0.09; Al(s) -0.36 1.96 0.05; Al(s) 2.10 0.35 0.08; Al(s) 0.48 -2.21 0.20"}, "run_times": ["a search for a fragment's poses with the learned potential PET-MAD (94 atoms): 491 s on 16 vCPUs (AMD EPYC).", "relaxations with a learned potential, and not DFT (94 atoms): 23 s on one shared H100.", "rev-vdW-DF2 relaxation of a slab, 4 runs (84 to 94 atoms): 28 to 97 s each on 16 vCPUs (AMD EPYC).", "rev-vdW-DF2 single point on a slab, with a search for lower electronic states, 3 runs (84 to 94 atoms): 16 to 359 s each on 16 vCPUs (AMD EPYC).", "r²SCAN+rVV10 single point on a slab, with a search for lower electronic states, 2 runs (84 to 94 atoms): 105 to 187 s each on 16 vCPUs (AMD EPYC).", "optB88-vdW single point on a slab, with a search for lower electronic states, 2 runs (84 to 94 atoms): 30 to 72 s each on 16 vCPUs (AMD EPYC).", "RPBE single point on a slab, with a search for lower electronic states, 2 runs (84 to 94 atoms): 25 to 45 s each on 16 vCPUs (AMD EPYC).", "rev-vdW-DF2 force constants of an adsorbate by finite differences in the DFT code, 2 runs (94 atoms): 505 to 572 s each on 16 vCPUs (AMD EPYC)."]}